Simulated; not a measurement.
{"formula": "Cs2OsBr6", "space_group": "Fm-3m", "property": "relaxed structure and formation energy", "method": {"name": "r²SCAN+rVV10", "program": "dft"}, "notes": ["A learned potential took the relaxation's first steps, and DFT finished it. No distortion of lower symmetry was looked for, except any that an order of spins or orbitals brings, so the crystal may be unstable against one.", "The hull is built from a list of measured and predicted phases of these elements, in the same method. Most of those were relaxed by a learned potential and then loosely by DFT, which in a few left the potential's cell as it was.", "In our tests the cohesive energies of 22 transition metals missed by 0.4 eV per atom on average, and a compound carries its elements' errors in proportion.", "The formation energy is relative to bcc Cs, hcp Os and solid Br₂.", "Our list of phases has no other structure of this formula, so none was compared.", "Without a U, the gap in r²SCAN+rVV10 of a compound with moments on an open d shell can be several times too narrow.", "The calculation leaves out spin–orbit coupling, which is strong on Os, and can change or remove the moments, and with them the order and any gap.", "r²SCAN+rVV10 can choose the wrong magnetic order, or give one to a crystal that really has none."], "caution": "Some of these results are doubtful; see the notes after them.", "structure": {"cell": {"a": 10.579}, "sites": [["Cs", "8c", 0.25, 0.25, 0.25], ["Os", "4a", 0, 0, 0], ["Br", "24e", 0.2362, 0, 0]], "relaxed_in": "r²SCAN+rVV10", "before_relaxation": {"source": "a calculated one, made by putting other elements into a structure from the Materials Project or the Crystallography Open Database and relaxing it with the learned potential PET-OMat", "space_group": "Fm-3m", "cell": {"a": 11.036}, "sites": [["Cs", "8c", 0.25, 0.25, 0.25], ["Os", "4a", 0, 0, 0], ["Br", "24e", 0.228, 0, 0]]}}, "values": {"formation_energy_eV_per_atom": -1.139, "energy_above_hull_meV_per_atom": 0, "cohesive_energy_eV_per_atom": 3.26, "band_gap_eV": 0.33, "gap_is_direct": false, "least_direct_gap_eV": 0.43, "density_g_per_cm3": 5.25, "volume_Å3_per_atom": 32.89, "magnetic_order": "ferromagnetic", "kind_of_order_is_decided_in_this_method": true, "net_moment_μB_per_formula_unit": 2.0, "dimensions_of_bonding": 3, "is_polar": false, "nearest_neighbours_Å": {"Os–Br": 2.5, "Cs–Br": 3.74}, "neighbours": {"Cs": "12 Br at 3.74 Å [CsBr₁₂ cuboctahedron]", "Os": "6 Br at 2.50 Å [OsBr₆ octahedron]", "Br": "1 Os at 2.50 Å and 4 Cs at 3.74 Å"}, "lowest_mixture_of_other_formulas": [{"formula": "CsOsBr6", "space_group": "R-3m", "share_of_atoms": 0.444, "formation_energy_eV_per_atom": -0.691, "structure_is_from": "OQMD"}, {"formula": "Cs3Os2Br9", "space_group": "P6_3/mmc", "share_of_atoms": 0.389, "formation_energy_eV_per_atom": -1.038, "structure_is_by_analogy": true}, {"formula": "CsBr", "space_group": "Pm-3m", "share_of_atoms": 0.167, "formation_energy_eV_per_atom": -2.06, "structure_is_from": "the Materials Project"}], "energy_above_that_mixture_meV_per_atom": -85}, "notes_on_the_results": {"notes": ["The relaxed crystal is itself among the listed phases, one built by analogy with a form of K₂OsBr₆.", "The band gap is indirect, from a point near k = (0.9, 0.5, 0.05) to Γ. Both edges of the gap belong to the minority spin. The least direct gap within one spin lies at a point near k = (0.57, 0.29, 0.29). Here k is in the reciprocal axes of the conventional cell.", "Its bands and formation energy have no values with spin–orbit coupling, since the further runs for that didn't find the crystal's gap again, even without the coupling. In r²SCAN+rVV10 their gaps are 0.13 eV with it and none without it, on their own k-mesh.", "By the formula's charges, its Os has four 5d electrons, and in an octahedron spin–orbit coupling usually leaves such an ion with no moment (J = 0). So the real crystal may well have no moments on Os, and no order of them. In our tests K₂OsBr₆ and Ba₂YIrO₆ kept their moments even with the coupling, though both are really non-magnetic (Warzanowski et al., doi:10.1103/PhysRevB.108.125120, 2023; and Hammerath et al., arXiv:1707.06027, 2017)."], "on_the_method": {"known_error": "On compounds with a large volume per atom in our tests, it missed measured formation enthalpies by 0.06 eV per atom and volumes by 1.7% on average. Its competing phases and elements may have used any of our builds. Put on one zero, their energies agreed within 0.13 meV per atom in nine of ten, but about one magnetic run in fifty ended in another state."}}, "run_times": {"relaxation_and_ground_state": ["The learned potential PET-MAD, first guess at the structure, which DFT may not use (9 atoms): 12 s on 4 vCPUs (Intel Xeon).", "r²SCAN+rVV10 single point, 8 runs (9 atoms, spin-polarised): from 19 s (128 k-points, light settings) to 42 s (3×3×3 k-mesh) on 4 vCPUs (Intel Xeon), summing to 3.8 min.", "r²SCAN+rVV10 single point (18 atoms, 64 k-points, spin-polarised, light settings): 22 s on 16 vCPUs (Intel Xeon).", "r²SCAN+rVV10 relaxation (9 atoms, 5×5×5 k-mesh, spin-polarised, 5 steps): 42 s on 16 vCPUs (Intel Xeon).", "r²SCAN+rVV10 single point, 5 runs (9 atoms): from 6 s (5×5×5 k-mesh, light settings) to 22 s (5×5×5 k-mesh, spin-polarised) on 4 vCPUs (Intel Xeon), summing to 73 s.", "r²SCAN+rVV10 single point, 7 runs (spin-polarised): from 16 s (18 atoms, 64 k-points, light settings) to 90 s (36 atoms, 64 k-points) on 16 vCPUs (Intel Xeon), summing to 4.5 min.", "r²SCAN+rVV10 relaxation, 3 runs (spin-polarised): from 16 s (9 atoms, 4×4×4 k-mesh, 6 steps) to 1.8 min (36 atoms, 16 k-points, 5 steps) on 16 vCPUs (Intel Xeon), summing to 2.4 min.", "r²SCAN+rVV10 single point with band energies, 3 runs (9 atoms, 5×5×5 k-mesh, spin-polarised): from 13 s (bands at 29 k-points) to 14 s (bands at 63 k-points) on 16 vCPUs (Intel Xeon), summing to 40 s.", "r²SCAN+rVV10 single point with band energies (9 atoms, 50 k-points, bands at 17 k-points, spin-polarised): 56 s on 4 vCPUs (Intel Xeon).", "r²SCAN+rVV10+SOC single point with band energies, 2 runs (9 atoms, 50 k-points): 25 s (bands at 17 k-points) and 28 s (with a search for the band edges over many further k-points) on 16 vCPUs (Intel Xeon).", "Together these used 3.0 vCPU-hours."]}}